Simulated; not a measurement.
{"formula": "SrYAuTe2Se", "space_group": "Cmcm", "property": "orbital make-up of the electronic states", "method": {"name": "r²SCAN+rVV10, with Löwdin's projections of the states", "program": "our DFT code", "known_error": "In our tests on 61 crystals, our DFT code and VASP agreed within 0.05 eV on a centre and 1 point on a share nine times in ten, but another choice of orbitals often changes a share by 10 to 60% of itself, and typically moves a centre by 0.1 eV, or by 0.3 for an early metal's d and 0.7 for a metal's p."}, "notes": ["Our DFT code projects the states on free atoms' orbitals, made orthogonal by Löwdin's method, and our own script averages over energy, so counts and shares are approximate.", "A shell's centre is the mean energy of the middle 80% of its filled states, over all its element's atoms, and its marks are the means around their 10% and 90% points. Its count includes its share of the bonds, so a formally empty shell has one too.", "Energies are from the valence-band top, and states are counted down to −12 eV, or −17 for Y 4d, Te 5s, Te 5p and Se 4p. A shell may have gaps between its marks, so its centre is a mean and needn't be a level. Weight in a distant band can pull a mark far out, and the centre too.", "The shares of the highest filled and the lowest empty state are means over any states that are degenerate with them. Those within 0.3 eV can differ, since a flatter band nearby can outweigh that state.", "The rest of the states lies in shells that aren't named, such as most elements' outer s, or in no orbital, as between the atoms. Most metals' empty p shells aren't projected on, so their neighbours' counts and shares take in part of that weight.", "The empty d shell of Sr is projected on for the shares, and not for the counts.", "The d shells of Sr and Y are wide enough to take in part of the neighbours' states, so their weight in the filled states can be too high.", "These states are calculated without spin–orbit coupling, which would split Au 5d, Se 4p and Te 5p.", "The remaining notes are on the crystal's structure and ground state.", "Without spin–orbit coupling, a narrow gap in r²SCAN+rVV10 of a compound of Sb, Te, Hg or Tl can be too wide as well as too narrow.", "With spin–orbit coupling a gap in r²SCAN+rVV10 is usually too narrow, so it needn't be nearer the real one than the gap without."], "values": {"filled_shells": {"Y 4d": {"electrons_per_atom": 1.9, "centre_eV": null, "lower_mark_eV": null, "upper_mark_eV": -1.2}, "Au 5d": {"electrons_per_atom": 9.7, "centre_eV": -4.26, "lower_mark_eV": -5.2, "upper_mark_eV": -1.8}, "Te 5s": {"electrons_per_atom": 1.8, "centre_eV": -11.18, "lower_mark_eV": -11.5, "upper_mark_eV": -8.6}, "Te 5p": {"electrons_per_atom": 4.8, "centre_eV": -2.57, "lower_mark_eV": -4.8, "upper_mark_eV": -0.9}, "Se 4p": {"electrons_per_atom": 4.9, "centre_eV": -3.35, "lower_mark_eV": -5.4, "upper_mark_eV": -1.1}}, "shares_within_0.3_eV_of_the_valence_band_top_percent": {"Te 5p": 53, "Se 4p": 25, "Au 5d": 15, "Y 4d": 3, "Sr 4d": 1, "the rest": 3}, "shares_within_0.3_eV_of_the_conduction_band_bottom_percent": {"Y 4d": 61, "Sr 4d": 14, "Te 5p": 7, "Au 5d": 3, "Se 4p": 3, "Te 5s": 1, "the rest": 13}, "shares_of_the_highest_filled_state_percent": {"Te 5p": 54, "Se 4p": 29, "Au 5d": 15, "the rest": 1}, "shares_of_the_lowest_empty_state_percent": {"Y 4d": 64, "Sr 4d": 18, "Au 5d": 5, "Se 4p": 3, "Te 5p": 3, "the rest": 7}}, "structure": {"cell": {"a": 4.325, "b": 14.495, "c": 10.779}, "sites": [["Sr", "4c", 0, 0.2606, 0.25], ["Y", "4a", 0, 0, 0], ["Au", "4c", 0, 0.5267, 0.25], ["Te", "8f", 0, 0.3523, 0.5553], ["Se", "4c", 0, 0.9185, 0.25]], "relaxed_in": "r²SCAN+rVV10", "starting_structure": "a calculated one from the Open Quantum Materials Database"}, "ground_state": {"method": "r²SCAN+rVV10", "program": "our DFT code", "energy_above_hull_meV_per_atom": 63, "magnetic_order": "none"}, "notes_on_the_results": {"notes": ["Part of Y 4d lies far down, among the s bands, which pull its lower mark down to −9.6 eV, and can pull its centre too, which comes out at −3.29 eV, so neither is given as a value."]}, "run_times": {"this_property": ["Our DFT code, r²SCAN+rVV10 single point with density of states, 2 runs (12 atoms, 108 k-points, 1,176-point k-mesh for the density of states): 45 to 55 s each on 16 vCPUs (AMD EPYC).", "Of these, the runs added for the analysis of the shells (methods run: r²SCAN+rVV10) used 12 vCPU-minutes.", "Of these, the runs added for the analysis of the band edges (methods run: r²SCAN+rVV10) used 15 vCPU-minutes.", "A calculation may also rest on runs that weren't added for it."]}}